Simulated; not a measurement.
{"formula": "Pb3ZrTi2O9", "space_group": "Pmm2", "property": "point defect", "of": {"defect": "Nb on Zr's site"}, "method": {"name": "HSE06 supercell at one k-point, with the atoms held where r²SCAN left them after a search in PBEsol, and corrected for its size", "program": "VASP 6.6.1, with our DFT code for the band gap and the permittivities, and pydefect 0.10.1 for the correction"}, "notes": ["Charges from +1 to −1 were calculated, in a supercell of 90 atoms whose images lie 9.6 Å apart. There, at one mean-value k-point, away from Γ, VASP relaxed ten defect structures with PBEsol, and then, with r²SCAN, the best at each charge that the defect held. A relaxation stops, often at its first step in the second functional, once it is predicted to gain under 4 meV more in the first or 8 meV in the second, and that gain is counted. One that runs out of steps may have up to 50 meV left. The size correction (after Kumagai and Oba) uses a static permittivity of 18 to 131 by axis.", "Only the nearest neighbours are listed, so longer bonds may be left out.", "In such a compound of Pb and Ti, HSE06's gap may be too wide as well as too narrow, and the levels' depths err with it.", "The remaining notes are on the crystal's structure and ground state.", "The gap in r²SCAN is typically 20 to 30% too narrow, by our tests."], "caution": "Some of these results are doubtful; see the notes after them.", "structure": {"cell": {"a": 3.965, "b": 11.792, "c": 4.367}, "sites": [["Pb", "1a", 0, 0, 0], ["Pb", "2g", 0, 0.3251, 0.0011], ["Zr", "1d", 0.5, 0.5, 0.5586], ["Ti", "2h", 0.5, 0.1622, 0.5511], ["O", "1b", 0, 0.5, 0.6613], ["O", "1c", 0.5, 0, 0.6529], ["O", "1d", 0.5, 0.5, 0.1114], ["O", "2g", 0, 0.1625, 0.6438], ["O", "2h", 0.5, 0.163, 0.1517], ["O", "2h", 0.5, 0.3231, 0.6486]], "relaxed_in": "r²SCAN", "starting_structure": "a calculated one from the Materials Project"}, "values": {"host_band_gap_eV": 3.39, "stable_charges": null, "transition_levels": [{"charges": "+1/0", "above_valence_band_eV": null, "below_conduction_band_eV": null}]}, "ground_state": {"method": "r²SCAN", "program": "our DFT code", "energy_above_hull_meV_per_atom": 23, "magnetic_order": "none"}, "notes_on_the_results": {"notes": ["VASP then ran HSE06 on three of the defect's structures and on the perfect cell, with the atoms held. Those are the states that were stable in r²SCAN or might become so, with any other spin that lay lowest in PBEsol but that neither of the two could hold, and the hybrid hasn't tested any other charge. The valence-band top is the perfect cell's highest level, moved by r²SCAN's step from its k-point to the true top, and the gap of 3.4 eV is HSE06's by our DFT code. These values leave out spin–orbit coupling, which narrows the ground state's gap by 0.02 eV.", "The study in r²SCAN has these doubts. An electron traps itself beside it by 0.39 eV, and in the perfect crystal by 0.26 eV, so the defect hardly binds it, and the energy and levels at a charge of 0 aren't counted. The hybrid ran only on its structures, so a level beside a charge of 0 isn't settled here either.", "As the Fermi level rises through the gap, the defect's charge seems to go from +1 to 0. (+1/0) isn't settled, and came out 2.96 eV above the valence-band top and 0.43 eV below the conduction-band bottom. No negative state was found to be stable in the gap (but no starting structure put a second electron into the first one's distortion).", "Counting from the valence-band top, the study from r²SCAN's energies, in the same gap, has (+1/0) at 3.00 eV. That study's energy at a charge of 0 isn't plain r²SCAN's, whose self-interaction tends to spread a carrier. The trapped electron's energy is taken from its orbital, as calculated in the same structure without that carrier. Not all of that study's levels are settled.", "At a charge of +1, it has 5 O at 1.85 to 2.04 Å, where Zr had 5 O at 1.95 to 2.12 Å. At a charge of 0, with one unpaired electron and 63% of the atoms' spin on one Ti, it has 5 O at 1.85 to 2.07 Å, where Zr had 5 O at 1.95 to 2.12 Å.", "At a charge of 0, HSE06 leaves a force of 1.0 eV/Å, net of any in the perfect cell, on an atom, so that state might gain up to some tenths of an eV by relaxing. With self-interaction taken out, the study in r²SCAN traps an electron 0.39 eV from the conduction-band bottom, at a charge of 0. Methods can differ by half an eV or more on such a carrier, even on one structure.", "Where Nb has a partly filled d or f shell, its levels are less sure, since its structures and spins come from semilocal functionals, and a hybrid too can misplace such a shell. At a charge of −1 the extra electrons spread widely from each of the search's usual starting structures that settled in PBEsol, whose conduction band lies too low. So four distorted starting structures were relaxed again at a k-point where that band lies 0.12 eV higher. None gave a settled structure with those electrons localised in the gap. A DX centre isn't ruled out.", "Another form of this crystal is 2 meV per atom lower, so this one may be unstable to a distortion that this supercell can't hold."], "on_the_method": {"known_error": "Twenty donors' levels were 0.13 eV from measured ones on average, but the eight deeper than 0.1 eV were 0.3 off and the worst 1.2."}}, "run_times": {"this_property": ["Our DFT code, r²SCAN single point (15 atoms, 50 k-points): 11 s on 4 vCPUs (AMD EPYC).", "Our DFT code, HSE06 single point with band energies (15 atoms, 50 k-points, bands at 5 k-points): 1.9 min on 16 vCPUs (AMD EPYC).", "Our DFT code, r²SCAN single point with band energies (15 atoms, 96 k-points, bands at 4 k-points): 15 s on 4 vCPUs (AMD EPYC).", "Our DFT code, r²SCAN DFPT Γ-point phonons, permittivity and Born charges with their ground state (15 atoms, 72 k-points, further k-points of its own for the field's response): 53 s on 16 vCPUs (AMD EPYC).", "Our DFT code, r²SCAN DFPT Γ-point phonons with their ground state (15 atoms, 288 k-points): 2.2 min on 16 vCPUs (AMD EPYC).", "pydefect, finite-size charge corrections, 16 runs: 2 to 5 s each on 4 vCPUs, summing to 55 s.", "Its runs, timed or not, include those on the perfect crystal, and the semilocal search for the defect's structures."]}}